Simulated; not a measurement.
{"formula": "Rh4Zn2SnSi", "space_group": "P4/mmm", "property": "plasma frequency and Fermi velocity", "method": {"name": "r²SCAN", "program": "The DFT code and BoltzTraP2 26.3.1", "known_error": "In our tests on 28 metals, its plasma frequencies missed the measured ones by 13% in the median and were mostly too high, most of all in the magnets Fe and FeSn, at 1.7 and 2.6 times the measured."}, "notes": ["BoltzTraP2 interpolated the bands from 7664 irreducible k-points. The sums over the Fermi surface are at 300 K, without spin–orbit coupling. The plasma frequency is Drude's, unscreened. All electrons are taken to have one mean free path λ, which isn't calculated. Correlations that make electrons heavier are left out."], "values": {"plasma_frequency_eV": 5.16, "rms_fermi_velocity_1e5_m_per_s": 7.03, "resistivity_times_mean_free_path_1e-16_ohm_m2": 13.8, "lowest_plasma_frequency_eV": 4.81, "highest_plasma_frequency_eV": 5.8, "resistivity_times_mean_free_path_along_best_axis_1e-16_ohm_m2": 10.3, "resistivity_times_mean_free_path_along_worst_axis_1e-16_ohm_m2": 16.7}, "structure": {"cell": {"a": 4.137, "c": 6.494}, "sites": [["Rh", "4i", 0, 0.5, 0.2277], ["Zn", "1a", 0, 0, 0], ["Zn", "1d", 0.5, 0.5, 0.5], ["Sn", "1b", 0, 0, 0.5], ["Si", "1c", 0.5, 0.5, 0]], "relaxed_in": "r²SCAN", "starting_structure": "a calculated one from the Open Quantum Materials Database"}, "ground_state": {"method": "r²SCAN", "program": "dft", "energy_above_hull_meV_per_atom": 38, "magnetic_order": "none"}, "notes_on_the_results": {"notes": ["The plasma frequency is 4.81 eV in the ab plane and 5.80 along c, with a root mean square of 5.16. On their own k-mesh, these sums have 0.29 states per eV and atom at the Fermi level.", "The resistivity times λ is 16.7 × 10⁻¹⁶ Ω m² in the ab plane and 10.3 along c, with a harmonic mean of 13.8."]}, "run_times": {"this_property": ["r²SCAN single point with band energies, 2 runs (8 atoms, 384 k-points): 14 s (bands at 75 k-points) and 16 s (bands at 168 k-points) on 4 vCPUs (AMD EPYC).", "r²SCAN single point with band energies, 14 runs (8 atoms, 384 k-points): from 8 s (bands at 432 k-points) to 21 s (bands at 1,533 k-points) on 16 vCPUs (AMD EPYC), summing to 3.5 min.", "BoltzTraP2, band interpolation and Boltzmann transport, 5 runs (8 atoms, 6 bands): from 10 s (75 irreducible k-points) to 84 s (2,856 irreducible k-points) on 4 vCPUs, summing to 2.4 min.", "BoltzTraP2, band interpolation and Boltzmann transport (8 atoms, 6 bands, 7,664 irreducible k-points): 4.8 min on 32 vCPUs (AMD EPYC).", "Together these used 3.7 vCPU-hours."]}}